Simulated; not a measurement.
{"formula": "CaMgPt2Ge2", "space_group": "P-3m1", "property": "relaxed structure and formation energy", "method": {"name": "r²SCAN", "program": "our DFT code", "known_error": "On alloys and other crystals with few anions or none in our tests, it missed measured formation enthalpies by 0.05 eV per atom and volumes by 1.5% on average. Its competing phases and elements may have used one too. Put on one zero, their energies agreed within 0.13 meV per atom in nine of ten, but about one magnetic run in fifty ended in another state."}, "notes": ["A learned potential took the relaxation's first steps, and DFT finished it. No distortion of lower symmetry was looked for, except any that an order of spins or orbitals brings, so the crystal may be unstable against one.", "The values with spin–orbit coupling rest on a further run, with no atom moved. All the others leave it out. In our tests on six compounds, our DFT code and VASP differed by 0.01 eV per atom on average in the coupling's effect on the formation energy.", "The hull is built from a list of measured and predicted phases of these elements, in the same method. Most of those were relaxed by a learned potential and then loosely by DFT, which in a few left the potential's cell as it was.", "In our tests the cohesive energies of 22 transition metals missed by 0.4 eV per atom on average, and a compound carries its elements' errors in proportion.", "The states at the Fermi level are averaged over about 0.1 eV.", "The formation energy is relative to fcc Ca, hcp Mg, fcc Pt and diamond Ge.", "Our list of phases has no other structure of this formula, so none was compared."], "values": {"formation_energy_eV_per_atom": -0.831, "energy_above_hull_meV_per_atom": 0, "cohesive_energy_eV_per_atom": 4.65, "band_gap_eV": 0.0, "states_at_fermi_level_per_eV_per_atom": 0.37, "unenhanced_sommerfeld_coefficient_mJ_per_K2_per_mol_of_atoms": 0.86, "density_g_per_cm3": 8.82, "volume_Å3_per_atom": 18.83, "magnetic_order": "none", "formation_energy_with_spin_orbit_eV_per_atom": -0.811, "band_gap_with_spin_orbit_eV": 0.0, "states_at_fermi_level_with_spin_orbit_per_eV_per_atom": 0.37, "dimensions_of_bonding": 3, "is_polar": false, "nearest_neighbours_Å": {"Pt–Ge": 2.49, "Mg–Pt": 2.84, "Ca–Ge": 3.22}, "neighbours": {"Ca": "6 Ge at 3.22 Å, 6 Pt at 3.29 Å and 2 Mg at 3.51 Å", "Mg": "6 Pt at 2.84 Å, 6 Ge at 2.89 Å and 2 Ca at 3.51 Å", "Pt": "4 Ge (3 at 2.49 and 1 at 2.83 Å), 3 Mg at 2.84 Å and 3 Ca at 3.29 Å", "Ge": "4 Pt (3 at 2.49 and 1 at 2.83 Å), 3 Mg at 2.89 Å and 3 Ca at 3.22 Å"}, "shortest_distances_of_other_pairs_Å": {"Pt–Pt": 3.69, "Ge–Ge": 3.85}, "lowest_mixture_of_other_formulas": [{"formula": "CaPtGe2", "space_group": "Immm", "share_of_atoms": 0.667, "formation_energy_eV_per_atom": -0.787, "structure_is_from": "the Materials Project"}, {"formula": "MgPt", "space_group": "P4/mmm", "share_of_atoms": 0.333, "formation_energy_eV_per_atom": -0.912, "structure_is_by_analogy": true}], "energy_above_that_mixture_meV_per_atom": -3}, "structure": {"cell": {"a": 4.312, "c": 7.014}, "sites": [["Ca", "1a", 0, 0, 0], ["Mg", "1b", 0, 0, 0.5], ["Pt", "2d", "1/3", "2/3", 0.306], ["Ge", "2d", "1/3", "2/3", 0.7097]], "relaxed_in": "r²SCAN", "before_relaxation": {"source": "a calculated one from the Alexandria database", "space_group": "P-3m1", "cell": {"a": 4.379, "c": 6.907}, "sites": [["Ca", "1a", 0, 0, 0], ["Mg", "1b", 0, 0, 0.5], ["Pt", "2d", "1/3", "2/3", 0.304], ["Ge", "2d", "1/3", "2/3", 0.7115]]}}, "notes_on_the_results": {"notes": ["The relaxed crystal is itself among the listed phases, one from Alexandria.", "No lower state came from starting with parallel or opposed spins."]}, "run_times": {"relaxation_and_ground_state": ["The learned potential PET-MAD, first guess at the structure, which DFT may not use (6 atoms): 15 s on 4 vCPUs (AMD EPYC).", "Our DFT code, r²SCAN single point, 10 runs: from 7 s (6 atoms, 384 k-points, light settings) to 17 s (12 atoms, 192 k-points, spin-polarised, light settings) on 4 vCPUs (AMD EPYC), summing to 2.0 min.", "Our DFT code, r²SCAN single point, 2 runs (12 atoms, 160 k-points, spin-polarised, light settings): 7 to 9 s each on 16 vCPUs (AMD EPYC).", "Our DFT code, r²SCAN relaxation (6 atoms, 450 k-points, 5 steps): 22 s on 4 vCPUs (AMD EPYC).", "Our DFT code, r²SCAN single point with band energies (6 atoms, 450 k-points, bands at 254 k-points): 27 s on 4 vCPUs (AMD EPYC).", "Our DFT code, r²SCAN single point with density of states (6 atoms, 196 k-points, 1,568-point k-mesh for the density of states): 14 s on 4 vCPUs (AMD EPYC).", "Our DFT code, r²SCAN+SOC single point with density of states (6 atoms, 196 k-points, 1,568-point k-mesh for the density of states): 16 s on 16 vCPUs (AMD EPYC).", "Together these used 22 vCPU-minutes."]}}